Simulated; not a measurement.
{"formula": "Ag3PS4", "space_group": "Pmn2_1", "property": "point defect", "of": {"defect": "Br on S's site", "site": ["S", "4b", 0.2202, 0.6577, 0.5694]}, "method": {"name": "HSE06 supercell at one k-point, with the atoms held where r²SCAN left them after a search in PBEsol, and corrected for its size", "program": "VASP 6.6.1, with our DFT code for the band gap and the permittivities, and pydefect 0.10.1 for the correction", "known_error": "Twenty donors' levels were 0.13 eV from measured ones on average, but the eight deeper than 0.1 eV were 0.3 off and the worst 1.2."}, "notes": ["Charges from +1 to −1 were calculated, in a supercell of 48 atoms whose images lie 9.5 Å apart. There, at one mean-value k-point, away from Γ, VASP relaxed twelve defect structures with PBEsol, and then, with r²SCAN, the best at each charge that the defect held. A relaxation stops, often at its first step in the second functional, once it is predicted to gain under 4 meV more in the first or 8 meV in the second, and that gain is counted. One that runs out of steps may have up to 50 meV left. The size correction (after Kumagai and Oba) uses a static permittivity of 8.8 to 9.7 by axis. Of three sites it is on the one that is lowest at a charge of +1, by 0.06 and 0.09 eV in PBEsol. Its other charges were started only there, and on another site its levels may differ.", "Only the nearest neighbours are listed, so longer bonds may be left out.", "The remaining notes are on the crystal's structure and ground state.", "r²SCAN puts Cu's and Ag's filled d levels too high, so such a compound's gap is typically 0.6 to 1.1 eV too narrow, and can close."], "values": {"host_band_gap_eV": 2.24, "stable_charges": [1, -1], "transition_levels": [{"charges": "+1/-1", "above_valence_band_eV": 1.17, "below_conduction_band_eV": 1.07}]}, "structure": {"cell": {"a": 7.64, "b": 6.902, "c": 6.518}, "sites": [["Ag", "2a", 0, 0.1469, 0], ["Ag", "4b", 0.2245, 0.3006, 0.4476], ["P", "2a", 0, 0.806, 0.4711], ["S", "2a", 0, 0.0776, 0.6022], ["S", "2a", 0, 0.8084, 0.157], ["S", "4b", 0.2202, 0.6577, 0.5694]], "relaxed_in": "r²SCAN", "starting_structure": "a measured one from the Crystallography Open Database"}, "ground_state": {"method": "r²SCAN", "program": "our DFT code", "energy_above_hull_meV_per_atom": 0, "magnetic_order": "none"}, "notes_on_the_results": {"notes": ["VASP then ran HSE06 on three of the defect's structures and on the perfect cell, with the atoms held. Those are the states that were stable in r²SCAN or might become so, and the hybrid hasn't tested any other charge. The valence-band top is the perfect cell's highest level, moved by r²SCAN's step from its k-point to the true top, and the gap of 2.2 eV is HSE06's by our DFT code.", "As the Fermi level rises through the gap, the defect's charge goes from +1 to −1. (+1/−1) lies 1.17 eV above the valence-band top and 1.07 eV below the conduction-band bottom. It takes more than one electron at once (negative U), and there the charge 0 lies 0.18 eV higher.", "Counting from the valence-band top, the study from r²SCAN's energies, in the same gap, has (+1/−1) at 1.12 eV.", "At a charge of +1, it has 1 P at 2.35 Å and 2 Ag at 2.91 to 3.05 Å, where S had 1 P at 2.07 Å and 3 Ag at 2.52 to 2.59 Å, and one Ag atom has moved 0.7 Å away from the defect's site. At a charge of −1, it has 3 Ag at 2.66 to 2.70 Å, where S had 1 P at 2.07 Å and 3 Ag at 2.52 to 2.59 Å, and lies 0.4 Å off the site, and one P atom has moved 1.4 Å away from the defect's site."]}, "run_times": {"this_property": ["Our DFT code, r²SCAN single point (16 atoms, 36 k-points): 15 s on 4 vCPUs (AMD EPYC).", "Our DFT code, HSE06 single point (16 atoms, 36 k-points): 75 s on 16 vCPUs (AMD EPYC).", "Our DFT code, r²SCAN single point with band energies (16 atoms, 54 k-points, bands at 4 k-points): 18 s on 4 vCPUs (AMD EPYC).", "Our DFT code, r²SCAN DFPT Γ-point phonons, permittivity and Born charges with their ground state (16 atoms, 48 k-points, further k-points of its own for the field's response): 1.9 min on 16 vCPUs (AMD EPYC).", "pydefect, finite-size charge corrections, 22 runs: 2 to 3 s each on 4 vCPUs, summing to 45 s.", "Its runs, timed or not, include those on the perfect crystal, and the semilocal search for the defect's structures."]}}